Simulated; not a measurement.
{"formula": "BiThNSe2", "space_group": "P4/nmm", "property": "Bader charges", "method": {"name": "r²SCAN+rVV10, with Bader's analysis of the density", "program": "our DFT code", "known_error": "In our tests on over 100 crystals, our DFT code's and VASP's mean charges of an element differed by 0.01 e in the median, and by about 0.3 e at most, in perchlorates, where our DFT code's match a calculation with all the electrons."}, "notes": ["Sites are numbered by element in the order of the structure's list, and are given only where an element's atoms differ by 0.05 e or more.", "A Bader charge is not an oxidation state: in a salt it's usually smaller, and in an alloy it also counts how the atoms share the space.", "Our own script averages the atoms' charges, and gives any maximum of the density on a bond between two like atoms of a non-metal or metalloid to those atoms.", "The values leave out spin–orbit coupling.", "The remaining notes are on the crystal's structure and ground state.", "Without spin–orbit coupling, the gap in r²SCAN+rVV10 of a compound of Pb, Bi or Po can be far wider than the real one, as it is in PbTe and Bi₂Te₃.", "With spin–orbit coupling a gap in r²SCAN+rVV10 is usually too narrow, so it needn't be nearer the real one than the gap without."], "structure": {"origin_choice": 2, "cell": {"a": 4.099, "c": 14.743}, "sites": [["Bi", "2c", 0.25, 0.25, 0.367], ["Th", "2c", 0.25, 0.25, 0.9218], ["N", "2a", 0.75, 0.25, 0], ["Se", "2c", 0.25, 0.25, 0.1879], ["Se", "2c", 0.25, 0.25, 0.6012]], "relaxed_in": "r²SCAN+rVV10", "starting_structure": "a calculated one from the Alexandria database"}, "values": {"mean_charges_e": {"Bi": 1.11, "Th": 2.42, "N": -1.7, "Se": -0.92}, "charges_of_unlike_sites_e": {"Se1": -1.01, "Se2": -0.83}, "mean_basin_volumes_Å3": {"Bi": 24.5, "Th": 20.5, "N": 13.3, "Se": 32.8}}, "ground_state": {"method": "r²SCAN+rVV10", "program": "our DFT code", "energy_above_hull_meV_per_atom": 13, "magnetic_order": "none"}, "notes_on_the_results": {"notes": ["The remaining notes are on the crystal's structure and ground state.", "Spin–orbit coupling takes the ground state's density of states at the Fermi level from 0.00 to 0.03 per eV per atom."]}, "run_times": {"this_property": ["Our DFT code, r²SCAN+rVV10 single point with Bader charges (10 atoms, 243 k-points): 30 s on 4 vCPUs (Intel Xeon)."]}}